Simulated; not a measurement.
{"formula": "K2Bi2US6", "space_group": "C2/m", "property": "magnetic ordering temperature, exchange couplings and magnons", "method": {"name": "r²SCAN+rVV10 fit to collinear orders' energies, with a classical Monte Carlo", "program": "The DFT code and UppASD 6.0.2", "known_error": "Our tests had too few crystals with such spins to give its error."}, "notes": ["These values belong to the calculated collinear order, which may well not be the real one, and another order would have others.", "The couplings are from the energies of collinear orders, with the relaxed crystal held. 10 runs were made, in cells of up to 22 atoms. The k-meshes have 16 to 20 points.", "The Curie–Weiss temperature is much rougher than an ordering temperature, and can have the wrong sign where couplings compete.", "With the same couplings, quantum spins S would have mean-field and Curie–Weiss temperatures (S + 1)/S times as large as these classical ones.", "The remaining notes are on the crystal's structure and ground state.", "A partly filled 5f shell has several states in r²SCAN, and a calculation can end in one that is up to 0.1 eV per atom above the lowest, with another gap and another ranking of the magnetic orders.", "The ground state's moments on uranium are the spins alone, without the orbital moments that spin–orbit coupling brings. The real moments on uranium, and their order, may be quite different, or they may vanish.", "r²SCAN puts the filled 5f levels of uranium too high and the empty ones too low, so the real gap may be much wider than r²SCAN's.", "The ground state's two gaps alone don't show whether spin–orbit coupling has inverted the bands.", "With spin–orbit coupling a gap in r²SCAN+rVV10 is usually too narrow, unless the bands are inverted, so it needn't be nearer the real one than the gap without.", "r²SCAN+rVV10 can choose the wrong magnetic order, or give one to a crystal that really has none."], "caution": "Some of these results are doubtful; see the notes after them.", "structure": {"cell": {"a": 7.071, "b": 12.147, "c": 7.772, "beta": 108.03}, "sites": [["K", "4g", 0, 0.1709, 0], ["Bi", "4h", 0, 0.3318, 0.5], ["U", "2c", 0, 0, 0.5], ["S", "4i", 0.2483, 0, 0.2964], ["S", "8j", 0.2322, 0.1624, 0.7056]], "relaxed_in": "r²SCAN+rVV10", "starting_structure": "a calculated one from the Alexandria database"}, "values": {"neel_temperature_K": null}, "ground_state": {"method": "r²SCAN+rVV10", "program": "dft", "energy_above_hull_meV_per_atom": 9, "magnetic_order": "antiferromagnetic"}, "notes_on_the_results": {"notes": ["Because of the f moments of U, none of the figures below is given as a value.", "They are fitted to E = −Σ J e·e over pairs of unit vectors, so a positive J favours parallel spins. There are 4 couplings, out to 8.7 Å, which take in those of longer bonds. Of the couplings, 1 is too small to tell from none, and taken as none. The fit misses the energies by 0.01 meV per spin, where those energies span 0.94 meV per spin. The spins are U 2.0 μB, by the orders' net moments. Spin–orbit coupling is left out, and the functional describes the f moments of U badly, so what follows may be far from the truth.", "The chief couplings in meV, each with the first atom's number of such neighbours and how their spins lie: U–U −0.23 (4 at 7.03 Å, opposed), −0.17 (2 at 7.07 Å, parallel), +0.01 (2 at 7.77 Å, parallel).", "All of one atom's couplings add up to: U +0.59 meV. In such a sum each counts as positive where it favours this order. In the model, parallel spins lie 0.91 meV per spin above this order, with the structure held.", "Cooled in UppASD, the model ends in a spiral or canted state, 0.04 meV per spin below this order. That gain is 11.7% of the cooled state's energy. In that state the U–U pairs at 7.03 Å that are opposed in this order have a mean cosine of −0.66, and the U–U pairs at 7.07 Å that are parallel in this order have a mean cosine of −0.14.", "In a classical Monte Carlo (UppASD) the cooled state orders at 1.0 K, against 2.6 K in mean field. That state isn't the collinear order that was calculated. The Curie–Weiss temperature is −4.7 K for these classical spins.", "The remaining notes are on the crystal's structure and ground state.", "The spins lie 7.0 Å or more apart and hardly couple, so they would be paramagnetic at all but the lowest temperatures."]}, "run_times": {"this_property": ["r²SCAN+rVV10 single point, 10 runs (22 atoms, spin-polarised): from 10 s (18 k-points) to 23 s (20 k-points) on 16 vCPUs, summing to 2.7 min.", "UppASD, classical Heisenberg Monte Carlo temperature scan with the model's ground state (2 spins and 8 couplings per cell, supercells of some thousands of spins): 22 s on 16 vCPUs (Intel Xeon).", "Together these used 49 vCPU-minutes."]}}